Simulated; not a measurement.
{"formula": "Ag2Co2US6", "space_group": "C2/m", "property": "electric field gradients and quadrupole couplings", "method": {"name": "r²SCAN", "program": "dft", "known_error": "In our tests on 74 crystals, none a known magnet or with a U, 83 quadrupole couplings lay typically 10% from the measured ones, but small ones can be far off, and in four salts with nearly degenerate d orbitals Fe's Mössbauer splittings were mostly 1.6 to 3 times too large."}, "notes": ["The gradients are for atoms at rest. Vzz is the tensor's principal value of largest size. A coupling is the size of eQVzz/h, for the isotope's tabulated quadrupole moment Q (Stone, IAEA, INDC(NDS)-0833, 2021). A site's number counts its element's sites in the structure's order.", "Spin–orbit coupling is left out, which can move the gradients at and beside U. In our tests it moved some heavy elements' by next to nothing, and Bi's in Bi₂Se₃ by over half.", "The gradients are those of the magnetic state, whose order, uneven filling of the orbitals or slight distortion can give a site a gradient or an asymmetry that the structure's symmetry forbids. Where it makes a site's atoms differ, the largest is given. An NQR line leaves out the hyperfine field of that order, which would split it.", "The remaining notes are on the crystal's structure and ground state.", "A partly filled 5f shell has several states in r²SCAN, and a calculation can end in one that is up to 0.1 eV per atom above the lowest, with another gap and another ranking of the magnetic orders.", "The ground state's moments on uranium are the spins alone, without the orbital moments that spin–orbit coupling brings. The real moments on uranium, and their order, may be quite different, or they may vanish.", "r²SCAN puts the filled 5f levels of uranium too high and the empty ones too low, which can close a gap, and then makes its magnetic order unreliable.", "Without a U, r²SCAN can turn an insulating sulfide or selenide with moments into a metal, as r²SCAN did GaV₄S₈ in our tests, though most such metals had no gap in HSE06 either.", "r²SCAN can give a metal moments that are too large, or that the real one lacks, and can choose the wrong order."], "caution": "Some of these results are doubtful; see the notes after them.", "values": {"sites": {"Ag": {"Vzz_1e21_V_per_m2": -3.27, "asymmetry": 0.69}, "Co": {"Vzz_1e21_V_per_m2": -1.09, "asymmetry": 0.85, "Vzz_axis": "at 65° to its shortest bond (to S)", "isotope": "59Co", "quadrupole_coupling_size_MHz": 11.1, "highest_NQR_line_MHz": 2.19}, "U": {"Vzz_1e21_V_per_m2": null}, "S1": {"Vzz_1e21_V_per_m2": -10.9, "asymmetry": 0.17, "isotope": "33S", "quadrupole_coupling_size_MHz": 18.4, "highest_NQR_line_MHz": 9.22}, "S2": {"Vzz_1e21_V_per_m2": -7.1, "asymmetry": 0.41, "isotope": "33S", "quadrupole_coupling_size_MHz": 11.9, "highest_NQR_line_MHz": 6.13}}}, "structure": {"cell": {"a": 5.98, "b": 10.433, "c": 6.586, "beta": 103.18}, "sites": [["Ag", "4g", 0, 0.1394, 0], ["Co", "4h", 0, 0.3345, 0.5], ["U", "2c", 0, 0, 0.5], ["S", "4i", 0.3269, 0, 0.289], ["S", "8j", 0.2358, 0.1902, 0.7111]], "relaxed_in": "r²SCAN", "starting_structure": "a calculated one from the Alexandria database"}, "ground_state": {"method": "r²SCAN", "program": "dft", "energy_above_hull_meV_per_atom": 65, "magnetic_order": "ferromagnetic", "kind_of_order_is_decided_in_this_method": false}, "notes_on_the_results": {"notes": ["In 10²¹ V/m², Vzz comes out as +16.5 (asymmetry 0.40) at U. That isn't given as a value, since the f shell may be partly filled, and this calculation can't be relied on for which of its orbitals are filled.", "By Löwdin's projections, Co's d orbitals hold 7.76 electrons, and dxy + dx²−y² − (dxz + dyz)/2 − dz² is −0.03, with z along the axis of Vzz. These counts move charge from anions to cations, so they compare only between sites with like neighbours, and to about 0.03 electron. A positive imbalance makes Vzz more positive, but uneven p orbitals, which aren't counted, often outweigh it.", "At Ag, S1 and S2, a coarser mesh of k-points may change the gradient by up to a quarter, or by 0.04 × 10²¹ V/m² where it is small.", "Where the asymmetry is near 1, Vzz's sign and axis say little.", "The remaining notes are on the crystal's structure and ground state.", "The magnetic order is undecided, since an order that lay near or below parallel spins in rougher runs has no final run on this structure."]}, "run_times": {"this_property": ["r²SCAN single point with electric field gradients, 2 runs (22 atoms, spin-polarised): 12 min (252 k-points) and 19 min (432 k-points) on 32 vCPUs (Intel Xeon).", "r²SCAN single point (22 atoms, 252 k-points, spin-polarised): 11 min on 32 vCPUs (Intel Xeon).", "Together these used 22 vCPU-hours."]}}